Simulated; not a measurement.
{"formula": "Bi4Ta2O11", "space_group": "P-1", "property": "point defect", "of": {"defect": "Sn on Bi's site", "site": ["Bi", "2i", 0.0679, 0.0488, 0.3169]}, "method": {"name": "HSE06 supercell at one k-point, with the atoms held where r²SCAN left them after a search in PBEsol, and corrected for its size", "program": "VASP 6.6.1, with our DFT code for the band gap and the permittivities, and pydefect 0.10.1 for the correction", "known_error": "Twenty donors' levels were 0.13 eV from measured ones on average, but the eight deeper than 0.1 eV were 0.3 off and the worst 1.2."}, "notes": ["Only the nearest neighbours are listed, so longer bonds may be left out.", "In such a compound of Bi and Ta, HSE06's gap may be too wide as well as too narrow, and the levels' depths err with it.", "The remaining notes are on the crystal's structure and ground state.", "With spin–orbit coupling a gap in r²SCAN is usually too narrow, so it needn't be nearer the real one than the gap without."], "caution": "The crystal's structure or ground state is in some doubt; see the notes after the results.", "structure": {"cell": {"a": 6.613, "b": 7.668, "c": 9.942, "alpha": 79.01, "beta": 89.57, "gamma": 89.87}, "sites": [["Bi", "2i", 0.0679, 0.0488, 0.3169], ["Bi", "2i", 0.1096, 0.5459, 0.3317], ["Bi", "2i", 0.2491, 0.8732, 0.023], ["Bi", "2i", 0.2644, 0.3749, 0.0196], ["Ta", "2i", 0.4105, 0.2024, 0.6906], ["Ta", "2i", 0.4155, 0.703, 0.6865], ["O", "2i", 0.0408, 0.0875, 0.1049], ["O", "2i", 0.0947, 0.6131, 0.118], ["O", "2i", 0.1316, 0.2576, 0.651], ["O", "2i", 0.1315, 0.6565, 0.673], ["O", "2i", 0.2832, 0.2691, 0.2623], ["O", "2i", 0.2862, 0.8542, 0.2629], ["O", "2i", 0.3428, 0.9464, 0.713], ["O", "2i", 0.3884, 0.1754, 0.8947], ["O", "2i", 0.4123, 0.6335, 0.9014], ["O", "2i", 0.4821, 0.4537, 0.685], ["O", "2i", 0.4941, 0.7823, 0.4998]], "relaxed_in": "r²SCAN", "starting_structure": "a calculated one from the Materials Project"}, "values": {"host_band_gap_eV": 4.06, "stable_charges": [1, -1], "transition_levels": [{"charges": "+1/-1", "above_valence_band_eV": 1.73, "below_conduction_band_eV": 2.33}]}, "ground_state": {"method": "r²SCAN", "program": "our DFT code", "energy_above_hull_meV_per_atom": 0, "magnetic_order": "none"}, "notes_on_the_results": {"notes": ["Charges from +1 to −1 were calculated, in a supercell of 68 atoms whose images lie 10.1 Å apart. There, at one mean-value k-point, away from Γ, VASP relaxed nine defect structures with PBEsol, and then, with r²SCAN, the best at each charge that the defect held. A relaxation stops, often at its first step in the second functional, once it is predicted to gain under 4 meV more in the first or 8 meV in the second, and that gain is counted. One that runs out of steps may have up to 50 meV left. The size correction (after Kumagai and Oba) uses a static permittivity of 33 to 89 by axis. Of three sites it is on the one that is lowest at a charge of −1, by 0.69 and 0.70 eV in PBEsol. Its other charges were started only there, and on another site its levels may differ. Of the four sites that Bi has, only three were calculated.", "VASP then ran HSE06 on three of the defect's structures and on the perfect cell, with the atoms held. Those are the states that were stable in r²SCAN or might become so, and the hybrid hasn't tested any other charge. The valence-band top is the perfect cell's highest level, moved by r²SCAN's step from its k-point to the true top, and the gap of 4.1 eV is HSE06's by our DFT code. These values leave out spin–orbit coupling, which narrows the ground state's gap by 0.38 eV.", "As the Fermi level rises through the gap, the defect's charge goes from +1 to −1. (+1/−1) lies 1.73 eV above the valence-band top and 2.33 eV below the conduction-band bottom. It takes more than one electron at once (negative U), and there the charge 0 lies 0.39 eV higher.", "Counting from the valence-band top, the study from r²SCAN's energies, in the same gap, has (+1/−1) at 1.69 eV.", "At a charge of −1, it has 3 O at 2.12 to 2.17 Å, where Bi had 3 O at 2.08 to 2.21 Å. At a charge of +1, it has 5 O at 1.98 to 2.08 Å, where Bi had 3 O at 2.08 to 2.21 Å, and lies 0.3 Å off the site, and 3 O atoms have moved 0.7 to 0.8 Å off their sites.", "The remaining notes are on the crystal's structure and ground state.", "The ground state's band edges weren't searched for again with spin–orbit coupling, so its gap with that may be too wide.", "Without spin–orbit coupling, a wide gap in r²SCAN of an oxide of Bi is typically within about 10% of the measured edge of absorption."]}, "run_times": {"this_property": ["Our DFT code, r²SCAN single point (34 atoms, 18 k-points): 9 s on 16 vCPUs (AMD EPYC).", "Our DFT code, HSE06 single point with band energies (34 atoms, 18 k-points, bands at 2 k-points): 4.4 min on 16 vCPUs (AMD EPYC).", "Our DFT code, r²SCAN single point with band energies (34 atoms, 48 k-points, bands at 4 k-points): 16 s on 16 vCPUs (AMD EPYC).", "Our DFT code, r²SCAN DFPT Γ-point phonons, permittivity and Born charges with their ground state (34 atoms, 18 k-points, further k-points of its own for the field's response): 2.5 min on 16 vCPUs (AMD EPYC).", "pydefect, finite-size charge corrections, 10 runs: 2 to 4 s each on 4 vCPUs (AMD EPYC), summing to 27 s.", "Its runs, timed or not, include those on the perfect crystal, and the semilocal search for the defect's structures."]}}